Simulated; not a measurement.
{"formula": "Sn3GeTe4", "space_group": "R3m", "property": "vacancy", "of": {"defect": "Te vacancy", "site": ["Te", "9b", 0.1613, 0.8387, 0.518], "charge": 0}, "method": {"name": "r²SCAN+rVV10 supercell, relaxed in a fixed cell", "program": "dft", "known_error": "In 25 pure metals the vacancy's energy was 0.3 eV from the measured one on average and up to 1.1 eV off, and five vacancies other than O's in compounds with a gap were 0.2 to 1.1 eV too low; no alloy or metallic compound was checked, and of magnetic compounds only two oxides, whose O vacancies were 0.3 and 0.9 eV too high."}, "notes": ["It is in a supercell of 64 atoms that repeats every 12.6 Å.", "In the compound the chemical potential of Te is at most its element's, and wherever it is lower, the vacancy costs less by as much.", "Only the neutral defect was calculated, though in a crystal with a gap a charged one may cost less.", "An element's sites are numbered in the order in which the structure lists them.", "The values leave out spin–orbit coupling.", "The remaining notes are on the crystal's structure and ground state.", "The ground state's two gaps alone don't show whether spin–orbit coupling has inverted the bands.", "With spin–orbit coupling a gap in r²SCAN+rVV10 is usually too narrow, unless the bands are inverted, so it needn't be nearer the real one than the gap without."], "caution": "The crystal's structure or ground state is in some doubt; see the notes after the results.", "values": {"formation_energy_with_its_atom_put_in_its_element_eV": 2.05, "element_as": "trigonal Te (space group P3_121)", "change_of_net_moment_muB": 0.0}, "structure": {"cell": {"a": 8.819, "c": 11.111}, "sites": [["Sn", "9b", 0.1669, 0.8331, 0], ["Ge", "3a", 0, 0, 0.6442], ["Te", "3a", 0, 0, 0.1822], ["Te", "9b", 0.1613, 0.8387, 0.518]], "relaxed_in": "r²SCAN+rVV10", "starting_structure": "an ordered model of a disordered alloy, made by putting other elements into a structure from the Materials Project or the Crystallography Open Database and relaxing it with the learned potential PET-OMat"}, "ground_state": {"method": "r²SCAN+rVV10", "program": "dft", "energy_above_hull_meV_per_atom": 19, "magnetic_order": "none"}, "notes_on_the_results": {"notes": ["Of the sites that DFT relaxed, the cheapest is Te2. With no atom moved, it would take 2.64 eV in a run without spin, and perhaps far less with spin.", "Relaxing moves the nearest atoms: 1 Ge by 0.51 Å inwards; 4 Sn by between 0.55 Å inwards and 0.10 Å outwards. The distances that shorten by 0.4 Å or more, to under 3.6 Å, are 1 Sn–Sn from 4.40 to 3.37 Å and 2 Ge–Sn from 4.29 to 3.20 Å.", "The crystal's gap in r²SCAN+rVV10 is 0.24 eV, and the vacancy leaves no level deep in it, and no free electrons or holes. Its filled levels lie in the valence band or near it, so any electrons that it frees lie that low, which doesn't rule out a deep donor.", "A learned potential (PET-OMat) gave DFT its first guesses. It also pushed the atoms around this vacancy to look for other minima, and the lowest that it reached in that way led DFT to a higher form. From the undistorted crystal, DFT reached the same energy. Also relaxed: Te2 from a pushed guess, 0.08 eV higher (its largest move is Sn's 1.32 Å and its shortest new contact is Ge–Sn at 3.12 Å); Te1 from a pushed guess, 0.11 eV higher (its largest move is Sn's 0.64 Å and its shortest new contact is Sn–Sn at 3.33 Å); Te1 from its first guess, 0.17 eV higher (its largest move is Sn's 0.44 Å).", "The remaining notes are on the crystal's structure and ground state.", "In r²SCAN+rVV10, a gap as narrow as this crystal's is often half the real one, or less."]}, "run_times": {"this_property": ["The learned potential PET-OMat, relaxations of a supercell with a vacancy (63 atoms, 2 defect positions): 47 s on 16 vCPUs (Intel Xeon).", "r²SCAN+rVV10 relaxation in a fixed cell, 7 runs (9 k-points): from 68 s (63 atoms, 5 steps) to 2.0 min (63 atoms, 7 steps) on 16 vCPUs (AMD EPYC), summing to 11 min.", "r²SCAN+rVV10 single point, 17 runs (63 atoms): from 34 s (9 k-points) to 2.0 min (9 k-points, spin-polarised) on 16 vCPUs (AMD EPYC), summing to 23 min.", "r²SCAN+rVV10 single point, 2 runs (8 atoms): 7 s (72 k-points) and 18 s (6×6×6 k-mesh) on 4 vCPUs (AMD EPYC).", "Together these used 9.2 vCPU-hours.", "Its runs, timed or not, include those on the perfect crystal, but not any shared ones behind its element's energy."]}}